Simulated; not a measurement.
{"material": "amorphous As₄₆Se₅₄", "nominal_atomic_percent": {"As": 46.0, "Se": 54.0}, "how_its_cells_were_made": "A learned potential (a NEP) cooled 6 melts of about 100 atoms (starting temperature 1200 K) at 0.7 K/ps, under 0.3 GPa, and another, PET-MAD, annealed them. VASP, in r²SCAN+rVV10 without spin, then relaxed each glass's atoms and volume at 0 K. The melts were cooled under a load, which was chosen to bring six trial glasses near their measured densities. So fast a quench leaves more disorder than a real glass has, and the composition may really crystallise or unmix.", "cell": "Number 4 of 6. One cell's values scatter about the glass's.", "atoms_in_the_cell": {"As": 46, "Se": 54}, "structure": {"method": "A learned potential's quench, last relaxed in r²SCAN+rVV10 by our DFT code.", "cubic_cell_side_angstrom": 14.24, "positions_angstrom": {"As": [[13.5, 9.18, 8.47], [0.65, 2.08, 8.58], [12.78, 5.93, 0.54], [9.89, 11.91, 13.98], [3.58, 10.87, 1.0], [4.51, 13.56, 12.36], [7.98, 3.52, 9.6], [10.22, 5.67, 11.92], [9.41, 2.12, 7.95], [11.6, 6.13, 8.32], [4.21, 7.83, 2.72], [11.57, 10.03, 5.13], [14.22, 8.21, 4.97], [11.16, 13.6, 8.84], [11.83, 2.93, 9.52], [0.55, 1.07, 5.07], [1.16, 13.19, 7.78], [4.08, 2.71, 8.1], [6.65, 10.72, 8.65], [4.43, 4.28, 2.63], [3.58, 0.81, 14.07], [13.12, 4.8, 5.05], [3.83, 11.89, 9.39], [6.61, 7.35, 2.11], [8.84, 0.85, 4.55], [8.2, 2.26, 2.56], [11.71, 13.43, 5.48], [5.87, 8.74, 11.11], [11.22, 6.37, 4.8], [4.74, 6.07, 9.41], [1.38, 11.24, 3.54], [10.75, 13.75, 1.24], [14.03, 2.27, 1.74], [12.21, 9.29, 12.68], [1.34, 1.25, 13.03], [5.99, 1.07, 2.66], [10.73, 7.06, 1.42], [0.21, 0.04, 0.7], [6.51, 10.72, 13.8], [7.42, 10.42, 5.17], [3.56, 7.9, 13.42], [2.05, 8.28, 10.46], [5.36, 3.49, 11.45], [7.18, 7.02, 4.5], [7.92, 9.97, 11.84], [13.28, 11.34, 9.81]], "Se": [[10.06, 5.28, 3.0], [2.1, 10.95, 7.98], [0.34, 6.17, 3.7], [6.46, 13.12, 13.72], [5.41, 12.54, 7.67], [3.25, 3.25, 10.32], [13.27, 13.94, 3.7], [14.07, 3.49, 10.34], [9.98, 5.47, 6.68], [7.99, 2.57, 6.04], [2.34, 13.8, 5.73], [10.89, 11.56, 10.11], [11.29, 0.86, 10.7], [14.01, 7.56, 10.16], [4.82, 2.83, 13.69], [9.11, 3.52, 11.75], [6.55, 1.72, 10.27], [4.19, 6.0, 4.31], [1.7, 2.13, 3.25], [9.21, 6.83, 13.85], [1.3, 10.17, 1.37], [6.88, 13.73, 4.23], [12.35, 0.08, 13.75], [11.64, 10.46, 0.48], [12.01, 4.52, 13.02], [9.21, 1.24, 0.61], [13.06, 9.52, 3.27], [8.87, 8.82, 4.11], [3.55, 12.27, 2.96], [1.98, 3.48, 7.12], [5.36, 4.71, 7.52], [2.64, 13.97, 9.55], [6.47, 5.06, 1.51], [8.87, 14.04, 8.1], [2.85, 12.0, 13.18], [2.48, 6.4, 11.89], [8.6, 10.56, 7.3], [10.35, 11.9, 4.16], [7.55, 11.94, 10.52], [3.21, 7.66, 8.39], [8.26, 10.85, 1.18], [13.78, 7.88, 13.85], [13.97, 10.79, 12.01], [5.86, 7.26, 13.03], [5.73, 8.69, 5.53], [13.72, 5.71, 7.2], [12.97, 11.57, 6.45], [12.74, 2.06, 7.45], [11.21, 8.52, 8.23], [2.11, 9.28, 4.86], [2.99, 6.54, 1.06], [1.04, 3.35, 14.21], [6.86, 7.26, 9.49], [5.26, 2.71, 4.31]]}}, "density": {"method": "The volume that VASP's r²SCAN+rVV10 gave after the learned potential's quench.", "known_error": "It was about 4% under the measured density in 32 chalcogenide glasses and films.", "g_per_cm3": 4.43}, "thermal_conductivity": {"method": "Calculated by the harmonic theory of Allen and Feldman, in r²SCAN+rVV10 without spin, by our plane-wave PAW DFT code. That relaxed the cell's atoms again at its volume, to 0.003 eV/Å, and found its force constants by perturbation theory, at 300 eV and Γ. They were interpolated to 4×4×4 wavevectors, with the long-ranged forces of the Born charges. A mode's diffusivity sums its couplings to the others by the heat flux, and we gave that sum's delta function a Gaussian's standard deviation of 0.39 meV, which is four spacings of the lower half of the modes. The modes have Bose–Einstein statistics, and the structure is frozen at every temperature. Anharmonicity, the long free paths of sound waves, any electrons' heat and a film's interfaces are left out.", "known_error": "It usually reads low, and it failed its check on changes. For about 35 chalcogenide glasses and films at room temperature, it gave a median of about 0.75 of the measured value, and 0.6 to 1.15 for eight in ten. Most bulk selenides read about 0.7, as did Ge₂Sb₂Te₅, the best-measured film, while one laboratory's films and two Te-rich glasses mostly read high. It followed the changes among bulk Ge–Ga–Se glasses, but among like tellurides it did worse than assuming none. Other temperatures are unchecked, and many such glasses soften or crystallise below 600 K.", "at_300_k_w_per_m_k": 0.145, "along_x_y_and_z_at_300_k_w_per_m_k": [0.154, 0.132, 0.15], "by_temperature_w_per_m_k": {"100 K": 0.129, "150 K": 0.138, "200 K": 0.142, "250 K": 0.144, "300 K": 0.145, "400 K": 0.147, "500 K": 0.147, "600 K": 0.148}}, "dielectric_response": {"method": "Perturbation theory in r²SCAN+rVV10 by our DFT code, on one shifted k-point, with the ions' part from the harmonic modes at Γ. One soft mode can dominate that part in a cell.", "known_error": "These weren't checked against measurements, and defect levels in a quenched cell's gap can inflate them. In 99 chalcogenide cells the electronic constant was a median 6% above that of a method in VASP, and the static one 9%.", "electronic_dielectric_constant": 8.53, "static_dielectric_constant": 11.0, "mean_born_charges_e": {"As": 1.36, "Se": -1.16}}, "run_times": ["r²SCAN+rVV10 relaxation, perturbation theory with a field and Allen–Feldman sums in our DFT code (100 atoms): 1,054 s on 16 vCPUs (AMD EPYC)."]}